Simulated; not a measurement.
{"material": "amorphous SiTiO₄ on 4H-SiC", "family": "amorphous insulators on GaN and silicon carbide", "design": {"channel": "4H-SiC", "host": "Si", "guest": "Ti", "share": 0.5, "nitrogen": 0}, "what": "one cell of amorphous SiTiO₄", "formula": "Ti18O72Si18", "method": "Quenched from the melt with the learned potential PET-MAD, which also gave the vibrations, and relaxed with its cell in r²SCAN (our DFT code). The gap with vibrations is from one snapshot, so its difference from the gap at rest is noisy. A gap is at Γ. It passes over one filled level for every 20 anions, and up to as many empty ones that are spread over fewer than ten atoms. The optical permittivity is from r²SCAN in VASP.", "check_against_measurements": {"summary": "Barriers for holes were compared with 18 photoemission values from three groups, mostly of simple oxides on GaN. A change of insulator within one group's values was 0.63 eV off, against 1.03 eV for predicting no change, but among the metal oxides alone it was hardly better than predicting no change. Barriers for electrons failed the same check (1.6 eV off, no better than no change), and oxynitrides, the interface's own dipole and the other properties are unchecked.", "properties": {"barrier for holes": {"bar": "missed, with an error in a change of 0.63 eV, where 0.5 was allowed and predicting no change gives 1.03", "least_change_taken_as_resolved": "0.65 eV"}}, "failed": {"barrier for electrons": "an error in a change of 1.63 eV, against a bar of 0.50 and 1.60 for predicting no change"}}, "caveats": ["The hybrid's gaps of these glasses can miss those of real films by about 2 eV either way. Silica's is 9.9 eV against a measured 8.9 (Afanas'ev and Stesmans, 2000), and MgO's barriers on GaN are 2.3 eV for holes and 0.1 for electrons, against a measured 1.2 and 2.8 (Supardan and colleagues, 2019)."], "caution": "Some of these results are doubtful; see the notes after them.", "quench_ps": 13.8, "partly_crystallised": false, "density_g_cm3": 2.479, "optical_permittivity_zz": 2.918, "gap_ev": {"r2scan": 3.871, "hse06": 5.106, "dielectric_dependent_pbe0": 6.811, "dielectric_dependent_pbe0_with_vibrations": 6.467}, "cations": {"Si": {"anions_around": 4.0, "median_bond_angstrom": 1.625}, "Ti": {"anions_around": 4.667, "median_bond_angstrom": 1.842}}, "largest_force_left_ev_angstrom": 0.03, "structure_from_learned_potential": {"lattice_angstrom": [[11.846, 0.0, 0.0], [0.0, 11.846, 0.0], [0.0, 0.0, 11.846]], "sites_fractional": [["O", 0.8523, 0.8368, 0.8621], ["O", 0.6842, 0.402, 0.9869], ["O", 0.6611, 0.2212, 0.7357], ["O", 0.9799, 0.0288, 0.8512], ["O", 0.5597, 0.8378, 0.413], ["O", 0.5243, 0.6283, 0.3909], ["Ti", 0.5791, 0.9776, 0.4621], ["Ti", 0.9048, 0.7079, 0.9475], ["Ti", 0.7349, 0.0611, 0.6432], ["O", 0.2789, 0.5632, 0.9999], ["Ti", 0.6469, 0.9022, 0.8908], ["O", 0.4553, 0.0888, 0.1216], ["O", 0.0515, 0.839, 0.2282], ["Ti", 0.8778, 0.227, 0.518], ["Ti", 0.1132, 0.2782, 0.1448], ["O", 0.6205, 0.2406, 0.136], ["Si", 0.42, 0.0106, 0.017], ["O", 0.3709, 0.1582, 0.3368], ["O", 0.8514, 0.7738, 0.088], ["O", 0.5941, 0.0162, 0.6225], ["Si", 0.2604, 0.4926, 0.446], ["Si", 0.3378, 0.8364, 0.164], ["Si", 0.8496, 0.9843, 0.3975], ["O", 0.0532, 0.3975, 0.2216], ["O", 0.2965, 0.3485, 0.8913], ["O", 0.1438, 0.1558, 0.2309], ["Si", 0.2323, 0.7327, 0.507], ["O", 0.2291, 0.8006, 0.8515], ["O", 0.4768, 0.3968, 0.0557], ["O", 0.0468, 0.74, 0.0136], ["Si", 0.0936, 0.5167, 0.2765], ["O", 0.0417, 0.2225, 0.0219], ["O", 0.8259, 0.2139, 0.8972], ["O", 0.4718, 0.2264, 0.5368], ["Ti", 0.5284, 0.168, 0.2404], ["O", 0.9799, 0.6221, 0.8348], ["Si", 0.0966, 0.7415, 0.1395], ["O", 0.8859, 0.0305, 0.0637], ["O", 0.4134, 0.1367, 0.7548], ["Si", 0.4643, 0.7496, 0.3726], ["O", 0.2483, 0.339, 0.1179], ["O", 0.1406, 0.9822, 0.387], ["O", 0.8585, 0.2077, 0.6785], ["Ti", 0.1821, 0.2701, 0.5875], ["Ti", 0.8079, 0.9114, 0.1241], ["Si", 0.1987, 0.3469, 0.7986], ["Si", 0.9295, 0.921, 0.7808], ["O", 0.3072, 0.0622, 0.9549], ["O", 0.221, 0.7941, 0.626], ["O", 0.0137, 0.5116, 0.6406], ["Ti", 0.278, 0.0991, 0.8094], ["O", 0.1735, 0.3876, 0.4742], ["Si", 0.727, 0.4897, 0.8903], ["Ti", 0.0084, 0.4359, 0.509], ["O", 0.8541, 0.9653, 0.6765], ["O", 0.0707, 0.6184, 0.1921], ["O", 0.6205, 0.5484, 0.8269], ["O", 0.0323, 0.2733, 0.5667], ["O", 0.9455, 0.8888, 0.4214], ["O", 0.5613, 0.2919, 0.3387], ["O", 0.2246, 0.5981, 0.5247], ["O", 0.0391, 0.8524, 0.7359], ["Ti", 0.5159, 0.5443, 0.5177], ["Si", 0.547, 0.6529, 0.7785], ["O", 0.5131, 0.9983, 0.9124], ["O", 0.173, 0.2129, 0.7648], ["O", 0.2286, 0.5174, 0.3141], ["O", 0.2908, 0.9513, 0.2223], ["O", 0.4022, 0.8789, 0.0517], ["O", 0.0824, 0.4123, 0.8281], ["O", 0.55, 0.2292, 0.9282], ["Si", 0.3877, 0.1397, 0.4756], ["Ti", 0.5565, 0.1318, 0.8147], ["O", 0.2582, 0.1567, 0.5195], ["O", 0.6778, 0.9073, 0.0373], ["O", 0.5898, 0.0655, 0.3312], ["O", 0.4261, 0.7699, 0.2436], ["O", 0.189, 0.5878, 0.771], ["O", 0.7453, 0.9767, 0.4878], ["O", 0.8019, 0.9569, 0.2726], ["Ti", 0.2767, 0.6559, 0.8739], ["O", 0.0211, 0.5327, 0.3923], ["O", 0.8728, 0.3702, 0.4692], ["Si", 0.1752, 0.8552, 0.7383], ["O", 0.6928, 0.025, 0.8094], ["Ti", 0.5999, 0.2905, 0.4806], ["O", 0.4252, 0.0103, 0.4847], ["O", 0.72, 0.194, 0.5178], ["O", 0.354, 0.7604, 0.4523], ["O", 0.4207, 0.6469, 0.8309], ["O", 0.8009, 0.5881, 0.9478], ["Ti", 0.331, 0.4217, 0.0219], ["Si", 0.0664, 0.8687, 0.3625], ["Ti", 0.9357, 0.1266, 0.9598], ["Si", 0.0596, 0.5377, 0.7685], ["O", 0.7872, 0.4061, 0.7944], ["Si", 0.5864, 0.3176, 0.0295], ["O", 0.6196, 0.4362, 0.5277], ["O", 0.1322, 0.7649, 0.4206], ["O", 0.9061, 0.1094, 0.4209], ["O", 0.2329, 0.758, 0.131], ["O", 0.247, 0.3804, 0.6745], ["O", 0.2226, 0.9837, 0.733], ["Si", 0.7856, 0.2697, 0.7793], ["O", 0.602, 0.7739, 0.8166], ["Ti", 0.2372, 0.0647, 0.304], ["O", 0.3884, 0.4631, 0.478], ["O", 0.5307, 0.6336, 0.6426]]}, "structure_after_r2scan": {"lattice_angstrom": [[12.111, 0.019, -0.316], [0.019, 11.791, -0.303], [-0.316, -0.303, 11.83]], "sites_fractional": [["O", 0.8693, 0.8247, 0.8519], ["O", 0.68, 0.4104, 0.9971], ["O", 0.6758, 0.2007, 0.7392], ["O", 0.9872, 0.0198, 0.862], ["O", 0.558, 0.8326, 0.4124], ["O", 0.5011, 0.6246, 0.3923], ["Ti", 0.5837, 0.9774, 0.4496], ["Ti", 0.9042, 0.7033, 0.9418], ["Ti", 0.7333, 0.0561, 0.6436], ["O", 0.2732, 0.5584, 0.001], ["Ti", 0.6221, 0.8989, 0.8958], ["O", 0.4546, 0.0963, 0.1195], ["O", 0.0522, 0.8437, 0.2297], ["Ti", 0.8803, 0.228, 0.5287], ["Ti", 0.1275, 0.2768, 0.1472], ["O", 0.6156, 0.2515, 0.141], ["Si", 0.4099, 0.0152, 0.016], ["O", 0.3879, 0.1725, 0.3305], ["O", 0.8563, 0.7785, 0.0821], ["O", 0.598, 0.0099, 0.6128], ["Si", 0.2594, 0.4889, 0.4404], ["Si", 0.3307, 0.8467, 0.1669], ["Si", 0.8506, 0.9817, 0.4002], ["O", 0.0545, 0.3997, 0.2029], ["O", 0.2921, 0.3346, 0.888], ["O", 0.1532, 0.1701, 0.2522], ["Si", 0.2368, 0.7368, 0.5066], ["O", 0.2273, 0.8044, 0.8577], ["O", 0.4746, 0.4007, 0.0494], ["O", 0.0455, 0.7356, 0.0117], ["Si", 0.0911, 0.5185, 0.27], ["O", 0.056, 0.2091, 0.0257], ["O", 0.8345, 0.2107, 0.9045], ["O", 0.487, 0.2355, 0.5437], ["Ti", 0.531, 0.1731, 0.2418], ["O", 0.972, 0.6061, 0.8333], ["Si", 0.0953, 0.7442, 0.14], ["O", 0.8849, 0.032, 0.0688], ["O", 0.4178, 0.1314, 0.7507], ["Si", 0.4542, 0.7512, 0.3737], ["O", 0.2583, 0.3362, 0.1182], ["O", 0.1411, 0.9884, 0.3922], ["O", 0.8735, 0.224, 0.6882], ["Ti", 0.187, 0.27, 0.5726], ["Ti", 0.8081, 0.9132, 0.1215], ["Si", 0.1987, 0.3424, 0.7881], ["Si", 0.9369, 0.9142, 0.7806], ["O", 0.3028, 0.0731, 0.9518], ["O", 0.2286, 0.7906, 0.632], ["O", 0.0177, 0.511, 0.6316], ["Ti", 0.2838, 0.106, 0.8041], ["O", 0.1712, 0.3883, 0.4665], ["Si", 0.7155, 0.4898, 0.8959], ["Ti", 0.0086, 0.4327, 0.498], ["O", 0.8536, 0.9689, 0.6863], ["O", 0.0713, 0.6237, 0.1929], ["O", 0.6049, 0.5382, 0.8294], ["O", 0.0395, 0.2718, 0.5545], ["O", 0.9502, 0.8912, 0.4227], ["O", 0.5764, 0.2941, 0.3493], ["O", 0.2371, 0.6012, 0.5187], ["O", 0.0443, 0.8529, 0.7266], ["Ti", 0.5035, 0.5396, 0.5163], ["Si", 0.5291, 0.6415, 0.7847], ["O", 0.4994, 0.9978, 0.9139], ["O", 0.1769, 0.2091, 0.7405], ["O", 0.2237, 0.514, 0.3098], ["O", 0.29, 0.963, 0.2312], ["O", 0.3884, 0.8867, 0.0544], ["O", 0.0853, 0.4069, 0.8169], ["O", 0.559, 0.2314, 0.9254], ["Si", 0.4056, 0.1535, 0.4672], ["Ti", 0.5593, 0.1259, 0.8147], ["O", 0.2727, 0.1631, 0.4956], ["O", 0.6743, 0.9068, 0.0378], ["O", 0.5937, 0.063, 0.3225], ["O", 0.4176, 0.7755, 0.2437], ["O", 0.1808, 0.5905, 0.7749], ["O", 0.7484, 0.9737, 0.4853], ["O", 0.8017, 0.9531, 0.2727], ["Ti", 0.2705, 0.6574, 0.8826], ["O", 0.0195, 0.5275, 0.383], ["O", 0.8712, 0.3671, 0.4722], ["Si", 0.178, 0.8548, 0.7406], ["O", 0.6771, 0.0087, 0.8139], ["Ti", 0.6134, 0.2966, 0.492], ["O", 0.4357, 0.021, 0.4703], ["O", 0.7259, 0.1922, 0.5291], ["O", 0.35, 0.7748, 0.4522], ["O", 0.4096, 0.6391, 0.8408], ["O", 0.7915, 0.5939, 0.9439], ["Ti", 0.3288, 0.4184, 0.0206], ["Si", 0.068, 0.8735, 0.3662], ["Ti", 0.9406, 0.1201, 0.9684], ["Si", 0.0577, 0.5328, 0.7653], ["O", 0.775, 0.401, 0.8051], ["Si", 0.586, 0.3245, 0.0331], ["O", 0.6186, 0.4468, 0.5366], ["O", 0.1329, 0.7693, 0.4236], ["O", 0.9032, 0.1083, 0.4279], ["O", 0.2275, 0.7655, 0.1308], ["O", 0.2472, 0.3817, 0.6702], ["O", 0.2249, 0.9835, 0.7356], ["Si", 0.7926, 0.2657, 0.7878], ["O", 0.5862, 0.7636, 0.8217], ["Ti", 0.2397, 0.0738, 0.3242], ["O", 0.3833, 0.448, 0.4713], ["O", 0.5038, 0.6253, 0.648]]}, "notes_on_the_results": {"known_limit": "Against 12 measured cases on GaN and SiC, ten of this method's conduction edges were within about 0.8 eV, as often high as low. MgO's was about 3 eV too low, and that of an oxide of Al and Ti 1.5 eV too high. So a change in the barrier for electrons between insulators was no better than predicting none. "}, "run_times": ["r²SCAN and HSE06 on the channel's crystal in our DFT code (8 atoms): 8 s on 16 vCPUs (Intel Xeon).", "melt, quench and vibrations of the glass with PET-MAD, 6 runs (108 atoms): 1,523 to 1,794 s each on 4 vCPUs (AMD EPYC).", "r²SCAN relaxation of the glass in our DFT code, 6 runs (108 atoms): 120 to 545 s each on 16 vCPUs (AMD EPYC, Intel Xeon).", "levels of the glass in our DFT code, once with HSE06 and twice with dielectric-dependent PBE0, 6 runs (108 atoms): 301 to 599 s each on 16 vCPUs (AMD EPYC, Intel Xeon).", "melt and quench of the insulator on the channel with PET-MAD, 10 runs (282 atoms): 758 to 1,489 s each on 16 vCPUs (AMD EPYC, Intel Xeon).", "r²SCAN relaxation of the stack in our DFT code, 10 runs (378 atoms): 157 to 323 s each on 16 vCPUs (AMD EPYC, Intel Xeon)."]}